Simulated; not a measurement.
{"formula": "SrHf4Te8", "space_group": "C2/m", "property": "relaxed structure and formation energy", "method": {"name": "r²SCAN+rVV10", "program": "dft"}, "notes": ["A learned potential took the relaxation's first steps, and DFT finished it. No distortion of lower symmetry was looked for, except any that an order of spins or orbitals brings, so the crystal may be unstable against one.", "The values with spin–orbit coupling rest on a further run, with no atom moved. All the others leave it out.", "The hull is built from a list of measured and predicted phases of these elements, in the same method. Most of those were relaxed by a learned potential and then loosely by DFT, which in a few left the potential's cell as it was.", "In our tests the cohesive energies of 22 transition metals missed by 0.4 eV per atom on average, and a compound carries its elements' errors in proportion.", "The states at the Fermi level are averaged over about 0.1 eV.", "A label such as Hf1 counts that element's sites, in the structure's order.", "The formation energy is relative to fcc Sr (ferromagnetic in r²SCAN+rVV10, unlike the real metal; the moments lower that metal by about 8 meV per Sr atom), hcp Hf and trigonal Te.", "Our list of phases has no other structure of this formula, so none was compared."], "structure": {"cell": {"a": 13.856, "b": 8.003, "c": 10.423, "beta": 130.85}, "sites": [["Sr", "2a", 0, 0, 0], ["Hf", "4h", 0, 0.2632, 0.5], ["Hf", "4i", 0.2547, 0, 0.5006], ["Te", "4i", 0.0237, 0, 0.7113], ["Te", "4i", 0.4711, 0, 0.2706], ["Te", "8j", 0.2262, 0.2556, 0.279]], "relaxed_in": "r²SCAN+rVV10", "before_relaxation": {"source": "a calculated one from the Alexandria database", "space_group": "C2/m", "cell": {"a": 13.868, "b": 8.02, "c": 10.617, "beta": 130.06}, "sites": [["Sr", "2a", 0, 0, 0], ["Hf", "4h", 0, 0.2629, 0.5], ["Hf", "4i", 0.2543, 0, 0.4997], ["Te", "4i", 0.0218, 0, 0.7081], ["Te", "4i", 0.4738, 0, 0.2765], ["Te", "8j", 0.2272, 0.2551, 0.2826]]}}, "values": {"formation_energy_eV_per_atom": -1.079, "energy_above_hull_meV_per_atom": 42, "cohesive_energy_eV_per_atom": 4.83, "band_gap_eV": 0.0, "states_at_fermi_level_per_eV_per_atom": 0.37, "unenhanced_sommerfeld_coefficient_mJ_per_K2_per_mol_of_atoms": 0.87, "density_g_per_cm3": 6.92, "volume_Å3_per_atom": 33.63, "magnetic_order": "none", "formation_energy_with_spin_orbit_eV_per_atom": -1.07, "band_gap_with_spin_orbit_eV": 0.0, "states_at_fermi_level_with_spin_orbit_per_eV_per_atom": 0.38, "dimensions_of_bonding": 3, "is_polar": false, "nearest_neighbours_Å": {"Hf–Te": 2.87, "Sr–Te": 3.23}, "neighbours": {"Sr": "6 Te (2 at 3.23 and 4 at 3.25 Å) [SrTe₆ octahedron, angles 78 to 102°]", "Hf1": "6 Te (2 at 2.87, 2 at 2.88 and 2 at 2.91 Å) and 3 Hf (1 at 3.79 and 2 at 3.90 Å) [HfTe₆ octahedron, angles 85 to 97°]", "Hf2": "6 Te at 2.88 to 2.93 Å [HfTe₆ octahedron, angles 85 to 94°]", "Te1": "3 Hf (2 at 2.91 and 1 at 2.93 Å) and 1 Sr at 3.23 Å", "Te2": "3 Hf (2 at 2.87 and 1 at 2.88 Å)", "Te3": "3 Hf (1 at 2.88, 1 at 2.89 and 1 at 2.91 Å) and 1 Sr at 3.25 Å"}, "shortest_distances_of_other_pairs_Å": {"Sr–Hf": 3.95}, "lowest_mixture_of_other_formulas": [{"formula": "Hf5Te8", "space_group": "C2/m", "share_of_atoms": 0.5, "formation_energy_eV_per_atom": -0.935, "structure_is_by_analogy": true}, {"formula": "HfTe2", "space_group": "P-3m1", "share_of_atoms": 0.346, "formation_energy_eV_per_atom": -0.981, "structure_is_from": "the Materials Project"}, {"formula": "SrTe", "space_group": "Fm-3m", "share_of_atoms": 0.154, "formation_energy_eV_per_atom": -2.04, "structure_is_from": "the Materials Project"}], "energy_above_that_mixture_meV_per_atom": 42}, "notes_on_the_results": {"notes": ["Through its 6 Te, Sr shares faces with 2 Hf, and corners with 12 Hf. Through its 6 Te, Hf1 shares edges with 6 Hf, and corners with 4 Sr. Through its 6 Te, Hf2 shares a face with 1 Sr, edges with 6 Hf, and corners with 2 Sr.", "No lower state came from starting with parallel or opposed spins."], "on_the_method": {"known_error": "On compounds with a large volume per atom in our tests, it missed measured formation enthalpies by 0.06 eV per atom and volumes by 1.7% on average. Its competing phases and elements may have used any of our builds. Put on one zero, their energies agreed within 0.13 meV per atom in nine of ten, but about one magnetic run in fifty ended in another state."}}, "run_times": {"relaxation_and_ground_state": ["The learned potential PET-MAD, first guess at the structure, which DFT may not use (13 atoms): 8 s on 4 vCPUs (AMD EPYC).", "r²SCAN+rVV10 single point (13 atoms, 3×3×3 k-mesh, spin-polarised): 52 s on 4 vCPUs (Intel Xeon).", "r²SCAN+rVV10 single point, 12 runs: from 6 s (13 atoms, 96 k-points, light settings) to 76 s (13 atoms, 84 k-points, spin-polarised, light settings) on 16 vCPUs, summing to 4.8 min.", "r²SCAN+rVV10 relaxation (13 atoms, 96 k-points, 7 steps): 23 s on 16 vCPUs (Intel Xeon).", "r²SCAN+rVV10 single point with band energies (13 atoms, 100 k-points, bands at 149 k-points): 52 s on 16 vCPUs (Intel Xeon).", "r²SCAN+rVV10 single point with density of states (13 atoms, 45 k-points, 360-point k-mesh for the density of states): 19 s on 16 vCPUs (Intel Xeon).", "r²SCAN+rVV10+SOC single point with density of states (13 atoms, 45 k-points, 360-point k-mesh for the density of states): 1.9 min on 16 vCPUs (Intel Xeon).", "Together these used 2.2 vCPU-hours."]}}